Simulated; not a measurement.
{"formula": "MgCdSi2P4", "space_group": "I-4", "property": "point defect", "of": {"defect": "Cd on Mg's site"}, "method": {"name": "HSE06 supercell at one k-point, with the atoms held where r²SCAN left them after a search in PBEsol, and corrected for its size", "program": "VASP 6.6.1, with our DFT code for the band gap and the permittivities, and pydefect 0.10.1 for the correction", "known_error": "This sort of defect wasn't checked systematically, but donors' levels deeper than 0.1 eV were 0.3 eV from measured ones on average, and anion vacancies' 0.5 eV."}, "notes": ["Charges from +2 to −2 were calculated, in a supercell of 48 atoms whose images lie 10.4 Å apart. There, at one mean-value k-point, away from Γ, VASP relaxed 13 defect structures with PBEsol, and then, with r²SCAN, the best at each charge that the defect held. A relaxation stops, often at its first step in the second functional, once it is predicted to gain under 4 meV more in the first or 8 meV in the second, and that gain is counted. One that runs out of steps may have up to 50 meV left. The size correction (after Kumagai and Oba) uses a static permittivity of 10.9 to 11.1 by axis.", "An electron that might trap itself beside it wasn't sought. Only the nearest neighbours are listed, so longer bonds may be left out.", "The remaining notes are on the crystal's structure and ground state.", "The gap in r²SCAN is typically 20 to 30% too narrow, by our tests."], "structure": {"cell": {"a": 5.702, "c": 10.355}, "sites": [["Mg", "2a", 0, 0, 0], ["Cd", "2c", 0, 0.5, 0.25], ["Si", "2b", 0, 0, 0.5], ["Si", "2d", 0, 0.5, 0.75], ["P", "8g", 0.2056, 0.253, 0.6231]], "relaxed_in": "r²SCAN", "starting_structure": "a calculated one from the Open Quantum Materials Database"}, "values": {"host_band_gap_eV": 2.11, "stable_charges": [0], "transition_levels": []}, "ground_state": {"method": "r²SCAN", "program": "our DFT code", "energy_above_hull_meV_per_atom": 0, "magnetic_order": "none"}, "notes_on_the_results": {"notes": ["VASP then ran HSE06 on two of the defect's structures and on the perfect cell, with the atoms held. Those are the states that were stable in r²SCAN or might become so, and the hybrid hasn't tested any other charge. The valence-band top is the perfect cell's highest level, moved by r²SCAN's step from its k-point to the true top, and the gap of 2.1 eV is HSE06's by our DFT code.", "The defect is neutral at every Fermi level, with no level found in the gap. No positive state was found to be stable in the gap (though the crossing (+1/0) lies only 0.09 eV inside the valence band). No negative state was found to be stable in the gap.", "Counting from the valence-band top, the study from r²SCAN's energies, in the same gap, has no level in the gap.", "At a charge of 0, it has 4 P at 2.57 Å, where Mg had 4 P at 2.54 Å."]}, "run_times": {"this_property": ["Our DFT code, r²SCAN single point (8 atoms, 4×4×4 k-mesh): 4 s on 4 vCPUs (AMD EPYC 9R05).", "Our DFT code, HSE06 single point with band energies (8 atoms, 4×4×4 k-mesh, bands at 2 k-points): 31 s on 16 vCPUs (AMD EPYC).", "Our DFT code, r²SCAN single point with band energies (8 atoms, 5×5×5 k-mesh, bands at 4 k-points): 8 s on 4 vCPUs (Intel Xeon 6975P-C).", "Our DFT code, r²SCAN DFPT Γ-point phonons, permittivity and Born charges with their ground state (8 atoms, 5×5×5 k-mesh, further k-points of its own for the field's response): 2.2 min on 4 vCPUs (Intel Xeon Platinum 8488C).", "pydefect, finite-size charge corrections, 15 runs: 2 to 4 s each on 4 vCPUs, summing to 35 s.", "Its runs, timed or not, include those on the perfect crystal, and the semilocal search for the defect's structures."]}}